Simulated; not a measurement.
{"formula": "Mg5SeS4", "space_group": "I4/mmm", "property": "quasiparticle band gap", "method": {"name": "G₀W₀ from r²SCAN, without phonons or spin–orbit coupling, but for the values that name the coupling", "program": "dft", "known_error": "In our tests on 44 semiconductors without heavy atoms, none an oxide, G₀W₀ from r²SCAN missed the measured band gap by 0.15 eV on average, and was more often too wide."}, "notes": ["For the gap with spin–orbit coupling, each band edge is moved as the coupling moves it in r²SCAN.", "Excitons absorb light below this gap: by some tens of meV in a covalent semiconductor, by up to several tenths of an eV in an oxide, and by 1 to 4 eV where molecular ions or separate groups, such as NO₂⁻ or VO₄³⁻, hold them.", "The DFT code gives the quasiparticle levels, and our own scripts extrapolate them in plane waves and k-points and interpolate them onto a denser mesh of k-points.", "Coordinates of k are in the reciprocal axes of the conventional cell."], "values": {"band_gap_eV": 4.46, "gap_type": "indirect", "valence_top_at": "Γ", "conduction_bottom_at": "zone-boundary point k = (0.5, 0.5, 0)", "least_direct_gap_eV": 4.63, "least_direct_gap_at": "zone-boundary point k = (0, 0, 1)", "numerical_error_eV": 0.07, "quasiparticle_weight_at_valence_top": 0.79, "quasiparticle_weight_at_conduction_bottom": 0.83, "gap_between_the_same_states_in_r²SCAN_eV": 3.22, "gap_between_the_same_states_with_bare_exchange_eV": 9.6, "band_gap_with_spin_orbit_eV": 4.39, "least_direct_gap_with_spin_orbit_eV": 4.54}, "structure": {"cell": {"a": 3.722, "c": 26.274}, "sites": [["Mg", "2a", 0, 0, 0], ["Mg", "4e", 0, 0, 0.2003], ["Mg", "4e", 0, 0, 0.3964], ["Se", "2b", 0, 0, 0.5], ["S", "4e", 0, 0, 0.1018], ["S", "4e", 0, 0, 0.2989]], "relaxed_in": "r²SCAN", "starting_structure": "a calculated one from the Alexandria database"}, "ground_state": {"method": "r²SCAN", "program": "dft", "energy_above_hull_meV_per_atom": 13, "band_gap_eV": 3.22, "magnetic_order": "none"}, "notes_on_the_results": {"notes": ["On 72 k-points, with the screening and the empty bands cut off at 100 eV, G₀W₀'s gap is an unconverged 4.15 eV. Extrapolating the mesh, from 36 and 72 points, changes that by +0.01 eV. Extrapolating the basis, by runs with harder PAW files and cutoffs of up to 260 eV on a coarser mesh, and by a remainder that is fitted to higher cutoffs in small cells, changes it by +0.30 eV. The numerical error is about ±0.07 eV, mostly from the basis."]}, "run_times": {"this_property": ["G₀W₀@r²SCAN quasiparticle energies with their ground state, 4 runs (10 atoms): from 11 s (9 k-points, 458 bands, 100 eV screening cutoff) to 32 s (36 k-points, 458 bands, 100 eV screening cutoff) on 4 vCPUs (AMD EPYC), summing to 89 s.", "G₀W₀@r²SCAN quasiparticle energies with their ground state, 2 runs (10 atoms): 17 s (72 k-points, 458 bands, 100 eV screening cutoff) and 24 s (9 k-points, 1,777 bands, 260 eV screening cutoff) on 16 vCPUs (AMD EPYC).", "r²SCAN single point with band energies, 2 runs (10 atoms, 49 k-points): 6 s (bands at 1 k-point) and 8 s (bands at 10 k-points) on 4 vCPUs (AMD EPYC).", "r²SCAN+SOC single point with band energies (10 atoms, 49 k-points, with a search for the band edges over many further k-points): 9 s on 16 vCPUs (AMD EPYC).", "Together these used 20 vCPU-minutes."]}}